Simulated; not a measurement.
{"formula": "Nb21S8", "space_group": "I4/m", "property": "pair of antisites", "of": {"defect": "Nb and S on each other's sites", "charge": 0}, "method": {"name": "r²SCAN supercell, relaxed in a fixed cell", "program": "dft", "known_error": "It wasn't checked against measurement; in seven tests a larger cell changed it by up to 0.34 eV, and may change it by more where the two atoms aren't neighbours or leave their sites."}, "notes": ["Two nearby atoms of unlike elements, from among Nb and S, were exchanged in a supercell of 87 atoms that repeats every 10.1 Å, and all atoms were relaxed in the fixed cell.", "An element's sites are numbered in the order in which the structure lists them."], "values": {"energy_to_exchange_two_nearby_atoms_eV": 2.08}, "structure": {"cell": {"a": 16.84, "c": 3.369}, "sites": [["Nb", "2a", 0, 0, 0], ["Nb", "8h", 0.0198, 0.2775, 0], ["Nb", "8h", 0.0816, 0.5497, 0], ["Nb", "8h", 0.1852, 0.3838, 0], ["Nb", "8h", 0.1909, 0.8015, 0], ["Nb", "8h", 0.3656, 0.4516, 0], ["S", "8h", 0.0643, 0.1371, 0], ["S", "8h", 0.2129, 0.6356, 0]], "relaxed_in": "r²SCAN", "starting_structure": "a calculated one from the Materials Project"}, "ground_state": {"method": "r²SCAN", "program": "dft", "energy_above_hull_meV_per_atom": 7, "magnetic_order": "none"}, "notes_on_the_results": {"notes": ["The cheapest pair is Nb2–S2 (2.58 Å), whose exchange takes 2.08 eV.", "The mean distance to the atoms that were nearest to each site goes from 2.55 to 2.95 Å with S on Nb2's site (2 S and 1 Nb, which end at 2.53 to 3.25 Å) and from 2.56 to 2.85 Å with Nb on S2's site (1 S and 6 Nb, which end at 2.53 to 3.20 Å). The distances that shorten by 0.4 Å or more, to under 3.6 Å, are 3 Nb–S from 2.94 to 2.49 Å, 1 Nb–S from 3.26 to 2.48 Å, 1 Nb–Nb from 4.03 to 3.12 Å, 1 Nb–S from 3.37 to 2.57 Å, 1 Nb–S from 3.26 to 2.70 Å, 1 Nb–Nb from 4.02 to 3.31 Å and 1 more, which may include new bonds. Besides, 1 S and 1 Nb move by 0.9 to 1.0 Å.", "A learned potential (PET-OMat) gave DFT its first guesses, and found no other low minimum by pushing the atoms around this pair, leaving aside any in which it goes back. Also relaxed: Nb6–S2 (4.02 Å), 0.21 eV higher; Nb6–S1 (2.54 Å), 0.43 eV higher; Nb5–S2 (2.57 Å), 0.50 eV higher; Nb2–S1 (2.48 Å), 0.53 eV higher. That comparison is only on the relaxation's coarser k-points. Further pairs were relaxed only with that potential, which puts Nb5–S1 (2.43 Å), Nb5–S2 (2.82 Å), Nb4–S2 (2.49 Å) and 7 more higher, though it can misrank them. The relaxation kept any symmetry that the pair has, which may be all that stops its atoms from going back."]}, "run_times": {"this_property": ["The learned potential PET-OMat, relaxations of a supercell with an antisite pair (87 atoms, 15 defect positions): 69 s on 16 vCPUs (AMD EPYC).", "r²SCAN relaxation in a fixed cell, 6 runs (87 atoms, 3×3×3 k-mesh): from 3.2 min (5 steps) to 7.0 min (7 steps) on 16 vCPUs (AMD EPYC), summing to 27 min.", "r²SCAN single point, 13 runs: from 15 s (29 atoms, 81 k-points) to 8.5 min (87 atoms, 96 k-points) on 16 vCPUs, summing to 60 min.", "Together these used 24 vCPU-hours.", "Its runs, timed or not, include those on the perfect crystal."]}}